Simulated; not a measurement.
{"material": "amorphous SiO₂/largely crystalline HfO₂ with an oxide layer of Tm, at 3.6×10¹⁴ cations/cm²", "family": "thinner and thicker dipole layers between amorphous silica and largely crystalline hafnia", "design": {"dopant": "Tm", "codopant": null, "share": 50, "cations": 4}, "added_cations_1e14_per_cm2": {"Tm": 3.63}, "method": "Learned potentials made this structure. NEP89 quenched the two films, and PET-MAD relaxed them, and then, with every mass set to 25 u, melted the middle of the stack at 5000 K, held it at 3200 K for 4.5 ps, cooled it to 1400 K in 9 ps and then to 100 K, and relaxed it. r²SCAN in our DFT code at 500 eV (PAW, Γ point, dipole correction) then relaxed it for up to 12 steps, towards 0.12 eV/Å. Atoms tagged 0 stayed where the potentials put them, and those tagged 2 moved as one body. The undoped stacks' and crystalline oxides' values were calculated beforehand in our DFT code, with the same PAW files. A threshold shift is the vacuum step of a blank, which is the same stack with a layer of HfO₂, less this stack's. The learned potential is poor for open 4f shells, so it melted Lu in place of Tm, and only the DFT relaxation tells the two apart. There Tm is trivalent, with its 4f electrons held in the core, so their levels are left out of the gap. The blank's layer has as many cations as this one. What HSE06 adds to the blank is taken from a blank with eight. No cell was tested for whether bonds still join the silica to the hafnia.", "check_against_measurements": "At this dose the method failed its check. With La, Al and Y, mean shifts from the blank were 0.165 V off, where predicting no shift gives 0.166, though the three came out in the measured order. From the stack with no layer, which wasn't the check's zero, they were 0.05 V off. The measured values were interpolated or scaled from other doses, and the other elements and quantities are unchecked at this one. No measured shift was compared for Tm.", "limits": "There is no silicon channel, gate metal or fixed charge, and the layer was put at the interface by hand. The potentials have no explicit long-range electrostatics. PET-MAD's energies favour large dipoles more than r²SCAN's do, so it probably exaggerates differences between layers. The slab's free faces can set its gap. The melt's height is fixed by an assumed volume for each oxide, which the added thickness mostly repeats.", "note": "This is one small glass. Its step scatters from glass to glass by 0.6 to 1.2 V, depending on the layer, so only the mean of many is a prediction. A state's shares are as our DFT code divides it among the atoms, and another division would give other shares.", "caution": "Some of these results are doubtful; see the notes after them.", "zero_of_the_shifts": "The blank only adds HfO₂ to HfO₂, which should shift nothing, yet its vacuum step lies 0.21 ± 0.05 V from that of the stack with no layer, for an unknown cause. So the zero of these shifts is unsure by about that much, and those from the blank were mostly more negative than the measured ones. This layer's mean shift is negative from the blank and positive from the stack with no layer, so the calculation doesn't show which way it moves a threshold.", "threshold_shift_of_all_cells_V": {"mean": -0.012, "standard_error": 0.068, "cells": 128, "mean_from_the_stack_with_no_layer": 0.201}, "r2SCAN": {"vacuum_step_hafnia_less_silica_eV": -1.709, "slab_gap_eV": 3.91, "highest_filled_state_shares": {"O": 0.95, "Si": 0.02, "Hf": 0.0, "Tm": 0.02}, "lowest_empty_state_shares": {"O": 0.43, "Si": 0.0, "Hf": 0.57, "Tm": 0.01}, "threshold_shift_V": 0.722, "largest_force_left_eV_per_angstrom": 0.078, "dopants": {"Tm": {"effective_coordination_number": 4.57, "oxygen_bond_angstrom": 2.194, "share_of_its_oxygens_on_Si": 0.67, "share_of_its_oxygens_on_Hf": 0.44}}, "Si_O_Si_bridges": 40, "oxygens_on_one_Si": 16, "O_O_bonds": 0}, "structure_from_the_learned_potentials": {"cell_angstrom": [10.5, 10.5, 28.0], "elements": "O O O O O O Si O O O O Si O Si O O O O O O Si Si O O O Si O O Si Si O O Si O O O Si Si O O O Si O Si O Si O O O O O Si Si Si O O Si Si O Si O Si O Si O O O Si O O O Si O O O Hf O O O Hf Hf Hf O O O Hf Hf O O O O O O O O O O O Hf O O Hf O Hf O Hf O O Hf Hf O O Hf O O Hf Hf Hf O O O O O Hf Hf Hf O O O O O O Hf O O O Hf Hf O O Hf Hf O O Tm O O O O Tm O Tm O Tm", "tags": "1000110101101101010001000110101111010011010010111001100011011011001000101211222212112122121222211111122121122121211221122221211112122112111222121111111111", "positions_angstrom": [[10.306, 9.66, 11.882], [0.661, 9.747, 8.188], [6.392, 0.08, 5.923], [7.056, 6.276, 7.813], [0.906, 10.408, 15.159], [6.387, 4.612, 9.526], [3.548, 4.322, 8.435], [0.869, 2.509, 14.948], [1.014, 5.761, 5.565], [1.927, 8.934, 10.36], [7.227, 9.021, 10.983], [2.032, 4.522, 5.864], [8.126, 1.895, 14.408], [7.046, 8.39, 9.554], [0.21, 8.219, 6.07], [8.52, 2.192, 9.555], [8.786, 9.761, 6.913], [3.85, 5.426, 9.589], [6.623, 9.384, 8.338], [3.448, 2.837, 9.082], [7.683, 5.137, 8.744], [7.152, 0.885, 13.53], [4.848, 4.446, 7.466], [6.923, 8.059, 5.988], [3.56, 4.6, 5.212], [9.712, 6.873, 9.321], [5.482, 5.426, 11.709], [0.083, 6.417, 7.977], [1.617, 10.185, 9.406], [8.781, 2.547, 7.938], [7.746, 9.915, 13.82], [1.547, 7.916, 12.787], [1.718, 1.193, 14.508], [5.688, 1.077, 14.118], [0.452, 0.403, 5.81], [3.008, 7.351, 14.902], [10.4, 6.648, 6.367], [6.131, 1.59, 6.491], [10.487, 7.284, 10.686], [9.517, 7.364, 14.128], [1.228, 3.154, 5.415], [2.584, 5.991, 15.525], [7.602, 1.926, 7.05], [0.953, 1.858, 6.376], [8.6, 8.011, 9.034], [5.069, 4.354, 5.859], [8.803, 5.626, 9.799], [5.883, 7.23, 9.779], [7.771, 3.795, 11.645], [2.431, 1.623, 6.986], [10.278, 2.245, 7.43], [0.348, 0.78, 11.779], [8.272, 2.318, 11.194], [3.51, 1.493, 8.178], [5.62, 2.829, 5.539], [5.017, 1.381, 7.644], [8.672, 5.975, 14.19], [6.754, 4.773, 12.502], [8.871, 6.285, 5.88], [5.359, 5.743, 10.14], [0.911, 0.86, 10.266], [7.275, 6.494, 6.222], [7.672, 6.152, 12.858], [0.903, 8.38, 11.459], [2.263, 4.556, 7.476], [8.531, 4.134, 7.806], [7.261, 1.278, 11.917], [10.399, 9.663, 6.743], [6.222, 5.468, 5.467], [3.064, 0.186, 8.987], [0.803, 3.785, 18.429], [7.186, 9.444, 6.802], [6.007, 9.412, 16.943], [4.065, 10.186, 22.775], [1.606, 8.726, 16.858], [9.262, 8.103, 18.715], [9.301, 2.539, 20.774], [7.561, 7.746, 22.73], [7.567, 10.188, 22.778], [5.812, 3.787, 22.358], [5.84, 2.693, 18.606], [7.564, 1.128, 21.253], [9.327, 6.678, 17.279], [7.563, 1.377, 19.012], [4.063, 2.493, 22.725], [0.513, 10.451, 17.332], [4.067, 6.373, 21.252], [9.314, 0.009, 20.964], [1.506, 1.0, 12.879], [4.062, 4.936, 22.783], [7.534, 9.248, 18.94], [2.307, 2.533, 20.773], [0.567, 4.933, 22.788], [9.309, 7.787, 20.772], [5.816, 0.01, 20.96], [9.326, 4.123, 16.901], [3.923, 3.78, 18.625], [7.701, 5.804, 15.444], [2.358, 2.406, 18.732], [7.568, 6.693, 19.113], [2.46, 6.221, 17.282], [5.817, 9.038, 22.35], [5.81, 2.536, 20.77], [4.358, 5.366, 17.525], [7.562, 4.938, 22.787], [9.348, 2.743, 18.603], [7.633, 3.886, 18.802], [0.557, 2.491, 22.728], [9.311, 3.788, 22.362], [5.767, 8.147, 18.619], [5.816, 5.257, 20.968], [4.174, 1.357, 19.118], [7.564, 6.376, 21.258], [4.106, 6.654, 19.151], [5.847, 6.68, 17.237], [2.318, 9.035, 22.35], [0.568, 6.37, 21.255], [7.561, 0.08, 17.378], [9.217, 9.426, 17.067], [2.323, 7.782, 20.766], [7.557, 2.494, 22.73], [4.071, 7.744, 22.723], [9.316, 5.261, 20.975], [2.267, 7.973, 18.619], [4.064, 1.124, 21.25], [0.412, 5.475, 17.393], [0.536, 9.189, 18.994], [3.928, 9.108, 18.418], [0.459, 1.358, 19.115], [0.573, 7.741, 22.722], [5.821, 1.517, 16.931], [2.316, 5.255, 20.965], [9.315, 9.039, 22.355], [2.261, 1.029, 17.329], [0.591, 6.601, 19.102], [0.565, 10.182, 22.781], [7.564, 5.469, 17.377], [9.507, 3.007, 15.133], [5.9, 4.094, 17.0], [2.312, 0.007, 20.962], [0.563, 1.123, 21.255], [2.313, 3.786, 22.358], [3.264, 1.354, 14.977], [5.817, 7.785, 20.766], [0.98, 8.198, 14.749], [9.719, 1.919, 11.902], [6.153, 4.019, 13.758], [3.603, 4.736, 15.639], [9.324, 1.501, 16.985], [4.165, 0.073, 16.754], [0.981, 5.754, 15.429], [8.373, 8.501, 12.569], [9.472, 4.59, 13.994], [5.074, 2.838, 15.028]]}, "structure_after_r2SCAN": {"cell_angstrom": [10.5, 10.5, 28.0], "elements": "O O O O O O Si O O O O Si O Si O O O O O O Si Si O O O Si O O Si Si O O Si O O O Si Si O O O Si O Si O Si O O O O O Si Si Si O O Si Si O Si O Si O Si O O O Si O O O Si O O O Hf O O O Hf Hf Hf O O O Hf Hf O O O O O O O O O O O Hf O O Hf O Hf O Hf O O Hf Hf O O Hf O O Hf Hf Hf O O O O O Hf Hf Hf O O O O O O Hf O O O Hf Hf O O Hf Hf O O Tm O O O O Tm O Tm O Tm", "tags": "1000110101101101010001000110101111010011010010111001100011011011001000101211222212112122121222211111122121122121211221122221211112122112111222121111111111", "positions_angstrom": [[10.347, 9.622, 11.889], [0.661, 9.747, 8.188], [6.392, 0.08, 5.923], [7.056, 6.276, 7.813], [1.021, 10.223, 15.218], [6.396, 4.586, 9.52], [3.548, 4.322, 8.435], [0.974, 2.322, 15.039], [1.014, 5.761, 5.565], [1.926, 8.886, 10.331], [7.313, 8.957, 10.996], [2.032, 4.522, 5.864], [8.232, 1.726, 14.457], [7.068, 8.378, 9.548], [0.21, 8.219, 6.07], [8.544, 2.161, 9.555], [8.786, 9.761, 6.913], [3.87, 5.41, 9.606], [6.623, 9.384, 8.338], [3.448, 2.837, 9.082], [7.683, 5.137, 8.744], [7.266, 0.735, 13.539], [4.848, 4.446, 7.466], [6.923, 8.059, 5.988], [3.56, 4.6, 5.212], [9.709, 6.867, 9.315], [5.534, 5.37, 11.728], [0.083, 6.417, 7.977], [1.629, 10.163, 9.403], [8.781, 2.547, 7.938], [7.862, 9.762, 13.795], [1.566, 7.858, 12.778], [1.813, 1.013, 14.553], [5.806, 0.914, 14.149], [0.452, 0.403, 5.81], [3.04, 7.055, 14.875], [10.4, 6.648, 6.367], [6.131, 1.59, 6.491], [10.448, 7.279, 10.71], [9.604, 7.167, 14.188], [1.228, 3.154, 5.415], [2.658, 5.721, 15.576], [7.602, 1.926, 7.05], [0.953, 1.858, 6.376], [8.611, 8.001, 8.99], [5.069, 4.354, 5.859], [8.792, 5.632, 9.81], [5.917, 7.203, 9.804], [7.787, 3.714, 11.641], [2.431, 1.623, 6.986], [10.278, 2.245, 7.43], [0.394, 0.729, 11.805], [8.321, 2.248, 11.198], [3.51, 1.493, 8.178], [5.62, 2.829, 5.539], [5.017, 1.381, 7.644], [8.739, 5.791, 14.26], [6.775, 4.662, 12.522], [8.871, 6.285, 5.88], [5.384, 5.713, 10.161], [0.954, 0.828, 10.295], [7.275, 6.494, 6.222], [7.726, 5.996, 12.941], [0.923, 8.352, 11.456], [2.263, 4.556, 7.476], [8.531, 4.134, 7.806], [7.345, 1.185, 11.943], [10.399, 9.663, 6.743], [6.222, 5.468, 5.467], [3.064, 0.186, 8.987], [0.932, 3.548, 18.502], [7.186, 9.444, 6.802], [6.143, 9.174, 17.025], [4.203, 9.964, 22.862], [1.794, 8.544, 16.91], [9.398, 7.884, 18.799], [9.439, 2.318, 20.86], [7.699, 7.524, 22.816], [7.705, 9.967, 22.864], [5.95, 3.565, 22.444], [5.964, 2.458, 18.682], [7.702, 0.907, 21.339], [9.462, 6.459, 17.377], [7.696, 1.143, 19.094], [4.2, 2.271, 22.811], [0.654, 10.24, 17.4], [4.205, 6.151, 21.338], [9.452, -0.213, 21.05], [1.55, 0.891, 12.925], [4.199, 4.714, 22.87], [7.664, 9.02, 19.024], [2.445, 2.311, 20.859], [0.705, 4.711, 22.874], [9.447, 7.565, 20.859], [5.954, -0.212, 21.047], [9.43, 3.91, 16.998], [4.043, 3.553, 18.693], [7.792, 5.627, 15.536], [2.49, 2.18, 18.824], [7.702, 6.467, 19.201], [2.584, 6.024, 17.32], [5.954, 8.816, 22.436], [5.948, 2.315, 20.856], [4.466, 5.14, 17.599], [7.7, 4.716, 22.874], [9.472, 2.509, 18.679], [7.752, 3.653, 18.886], [0.695, 2.269, 22.815], [9.449, 3.566, 22.449], [5.896, 7.916, 18.702], [5.954, 5.036, 21.054], [4.306, 1.14, 19.22], [7.702, 6.154, 21.344], [4.218, 6.418, 19.23], [5.961, 6.451, 17.336], [2.456, 8.813, 22.437], [0.706, 6.148, 21.342], [7.691, -0.155, 17.461], [9.36, 9.206, 17.16], [2.461, 7.56, 20.852], [7.694, 2.273, 22.817], [4.209, 7.522, 22.81], [9.453, 5.039, 21.062], [2.399, 7.756, 18.686], [4.202, 0.902, 21.337], [0.53, 5.241, 17.482], [0.685, 8.962, 19.055], [4.064, 8.881, 18.494], [0.59, 1.127, 19.196], [0.71, 7.519, 22.809], [5.942, 1.278, 17.018], [2.454, 5.033, 21.052], [9.453, 8.818, 22.442], [2.409, 0.812, 17.414], [0.746, 6.372, 19.188], [0.703, 9.96, 22.868], [7.684, 5.248, 17.461], [9.612, 2.819, 15.214], [6.019, 3.871, 17.078], [2.45, -0.215, 21.048], [0.701, 0.901, 21.341], [2.451, 3.565, 22.444], [3.36, 1.134, 15.025], [5.955, 7.564, 20.852], [1.079, 7.99, 14.778], [9.773, 1.875, 11.915], [6.172, 3.881, 13.765], [3.708, 4.491, 15.724], [9.447, 1.289, 17.054], [4.285, -0.173, 16.795], [1.062, 5.446, 15.521], [8.456, 8.304, 12.553], [9.519, 4.393, 14.068], [5.191, 2.653, 15.082]]}, "notes_on_the_results": {"known_limit": "Where our DFT code holds a lanthanide's 4f shell in the core, it uses pslibrary's PAW files with an added f projector. That projector was set by agreement with VASP, so a repeat in VASP isn't wholly independent. "}, "run_times": ["melt and quench of 2 cells with the learned potential PET-MAD, 64 runs (154 atoms): 1,906 to 5,126 s each on 4 vCPUs (AMD EPYC, Intel Xeon).", "r²SCAN relaxation in our DFT code, 128 runs (154 atoms): 114 to 823 s each on 16 vCPUs (AMD EPYC, Intel Xeon).", "HSE06 single point in our DFT code, 4 runs (154 atoms): 477 to 564 s each on 16 vCPUs (AMD EPYC)."]}